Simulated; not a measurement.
{"material": "amorphous In₇₁Sn₂₉ oxide", "nominal_atomic_percent": {"In": 26.84, "O": 62.19, "Sn": 10.96}, "how_its_cells_were_made": "The learned potential PET-MAD-S 1.6 cooled 6 melts of about 100 atoms (starting temperature 3400 to 4100 K) at 75 to 260 K/ps, with its pressure corrected to DFT's, to 45% of their starting temperature, and then to 300 K in a few ps. VASP, in r²SCAN+rVV10 without spin, then relaxed each glass's atoms and volume at 0 K. Springs kept the hot anions from pairing. So fast a quench leaves more disorder than a real glass has, and the composition may really crystallise or unmix.", "cell": "Number 4 of 6. One cell's values scatter about the glass's.", "atoms_in_the_cell": {"In": 28, "O": 64, "Sn": 11}, "structure": {"method": "A learned potential's quench, last relaxed in r²SCAN+rVV10 by our DFT code.", "cubic_cell_side_angstrom": 11.016, "positions_angstrom": {"In": [[0.09, 3.05, 8.13], [8.55, 3.74, 5.46], [2.63, 10.35, 10.15], [8.79, 9.11, 3.52], [4.18, 1.51, 3.56], [5.48, 9.12, 5.07], [9.3, 3.02, 0.42], [3.33, 4.8, 2.51], [10.59, 8.73, 9.14], [10.72, 6.27, 5.8], [7.77, 0.07, 9.68], [0.0, 9.35, 5.83], [5.74, 1.73, 6.56], [5.81, 5.54, 5.83], [0.49, 1.42, 4.91], [0.27, 3.98, 3.15], [6.06, 2.87, 1.03], [10.3, 10.58, 1.09], [5.68, 7.31, 2.17], [7.16, 3.32, 8.87], [2.77, 7.08, 4.5], [8.22, 1.51, 3.18], [2.68, 7.23, 7.73], [7.55, 6.8, 10.65], [1.34, 4.72, 10.67], [2.09, 10.15, 2.92], [6.08, 10.35, 1.71], [0.26, 7.27, 2.53]], "O": [[2.15, 3.08, 7.57], [3.34, 1.27, 10.92], [4.71, 10.88, 6.11], [0.75, 7.76, 4.69], [3.26, 4.0, 10.17], [3.88, 9.23, 8.59], [9.65, 10.34, 10.2], [7.35, 10.04, 5.92], [1.31, 8.73, 10.3], [4.06, 6.24, 1.18], [9.87, 4.58, 6.89], [8.41, 10.75, 2.09], [7.58, 1.73, 5.22], [6.79, 3.79, 6.78], [2.31, 8.16, 2.44], [7.58, 1.99, 10.69], [0.51, 5.13, 8.86], [7.88, 3.33, 2.09], [5.02, 2.31, 8.44], [6.16, 1.26, 2.51], [9.23, 8.07, 5.3], [4.21, 10.46, 3.14], [4.26, 5.34, 7.46], [7.65, 5.52, 8.9], [9.38, 3.53, 9.39], [5.63, 6.98, 9.69], [4.16, 2.51, 5.4], [1.26, 8.9, 7.53], [9.88, 2.55, 4.01], [1.61, 5.67, 3.34], [9.9, 5.2, 4.2], [9.8, 7.26, 7.59], [6.58, 8.47, 0.61], [10.03, 4.69, 1.49], [6.98, 5.85, 1.44], [9.87, 10.88, 4.8], [5.92, 10.8, 10.6], [4.39, 3.13, 2.21], [1.98, 1.28, 3.03], [9.18, 7.26, 2.46], [1.04, 6.42, 0.75], [3.97, 5.12, 4.68], [2.93, 6.56, 9.66], [7.58, 1.23, 7.92], [10.38, 1.66, 6.77], [6.42, 7.48, 6.32], [3.95, 9.08, 0.28], [7.26, 5.03, 4.33], [5.95, 4.17, 10.4], [1.42, 10.77, 0.89], [4.76, 7.42, 3.97], [7.26, 9.08, 8.8], [10.58, 1.67, 1.32], [3.49, 8.39, 6.06], [10.89, 9.42, 2.71], [9.56, 7.1, 10.2], [1.81, 5.89, 6.31], [1.38, 3.31, 4.88], [1.68, 3.67, 1.54], [1.08, 2.52, 10.05], [1.68, 10.67, 5.32], [9.58, 9.88, 7.45], [6.69, 9.01, 3.29], [2.42, 0.48, 8.36]], "Sn": [[3.16, 2.26, 9.13], [8.73, 0.47, 6.42], [2.98, 10.2, 6.91], [2.61, 7.58, 0.44], [4.57, 5.33, 9.51], [2.88, 4.07, 6.01], [8.05, 8.43, 6.97], [5.46, 8.96, 9.85], [8.46, 5.36, 2.7], [1.62, 1.76, 0.97], [9.6, 5.59, 8.76]]}}, "density": {"method": "The volume that VASP's r²SCAN+rVV10 gave after the learned potential's quench.", "known_error": "It was 4% from the measured density (root mean square) in 45 oxide glasses and dense films.", "g_per_cm3": 6.89}, "thermal_conductivity": {"method": "Calculated by the harmonic theory of Allen and Feldman, in r²SCAN+rVV10 without spin, by our plane-wave PAW DFT code. That relaxed the cell's atoms again at its volume, to 0.003 eV/Å, and found its force constants by perturbation theory, at 500 eV and Γ. They were interpolated to 4×4×4 wavevectors, with the long-ranged forces of the Born charges. A mode's diffusivity sums its couplings to the others by the heat flux, and we gave that sum's delta function a Gaussian's standard deviation of 1 meV, which is four spacings of the lower half of the modes. The modes have Bose–Einstein statistics, and the structure is frozen at every temperature. Anharmonicity, the long free paths of sound waves, any electrons' heat and a film's interfaces are left out.", "known_error": "It usually reads low, and it failed its check on films. For about 55 bulk oxide glasses at room temperature, it gave a median 0.8 of the measured value, and 0.65 to 1.1 for eight in ten. About a quarter of those were measured as diffusivities, which we multiplied by our own heat capacities. For 19 oxide and nitride films the median was 0.8 too, but that range was 0.5 to 1.6, and it predicted the changes between one laboratory's films no better than assuming none. In–Zn and In–Ga–Zn oxides read 0.45 to 0.75, and no oxide of Hf or Zr could be checked. Other temperatures are nearly unchecked, and the cold values can be much lower still, as Si₃N₄'s was at 100 K.", "cautions": ["Some of these results are doubtful; see the notes after them."], "at_300_k_w_per_m_k": 0.826, "along_x_y_and_z_at_300_k_w_per_m_k": [0.822, 0.883, 0.774], "by_temperature_w_per_m_k": {"100 K": 0.444, "150 K": 0.595, "200 K": 0.702, "250 K": 0.775, "300 K": 0.826, "400 K": 0.887, "500 K": 0.92, "600 K": 0.939}, "notes_on_the_results": {"cautions": ["In this cell, the Bragg reflections are near or over our limit for a glass, so there may be some crystalline order."]}}, "dielectric_response": {"method": "Perturbation theory in r²SCAN+rVV10 by our DFT code, on a shifted 2×2×2 mesh, with the ions' part from the harmonic modes at Γ. One soft mode can dominate that part in a cell.", "known_error": "These weren't themselves checked against measurements. In 356 oxide cells both constants were a median 2% above those of a method in VASP, whose static constant erred by about 25% against measured oxides. That one was 1.6 to 1.8 times too high for five of nine films with much La or Zr, and only 0.4 to 0.6 of the four highest measured constants, those of Nb₂O₅, SrTa₂O₆, LaLuO₃ and a bismuth borate.", "electronic_dielectric_constant": 4.47, "static_dielectric_constant": 14.6, "mean_born_charges_e": {"In": 3.33, "O": -2.15, "Sn": 4.04}}, "notes_on_the_results": {"remarks": ["4 of the 6 melts showed Bragg peaks at first, and ended amorphous only when cooled again, faster."]}, "run_times": ["r²SCAN+rVV10 relaxation, perturbation theory with a field and Allen–Feldman sums in our DFT code (103 atoms): 512 s on 16 vCPUs (AMD EPYC)."]}